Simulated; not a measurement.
{"formula": "BaMg2Sb2", "space_group": "P-3m1", "property": "dielectric response", "method": {"name": "r²SCAN perturbation theory for the field, and r²SCAN+rVV10 finite displacements for the vibrations, at 0 K", "program": "dft", "known_error": "In our tests against measurements, in r²SCAN, electronic permittivities of main-group and closed-shell compounds were typically 4% too high (65 crystals), and static ones under 20 were 4% off (85, mostly measured at room temperature)."}, "notes": ["In our tests on crystals that have gaps under 1.5 eV and no Pb or Bi, the electronic permittivity was up to 40% off.", "The indices and the reflectance, at normal incidence, hold well below the gap and above the vibrations, and the polarisability is by Clausius and Mossotti's relation. A single permittivity is a mean over directions, and the single index and the reflectance follow from the mean electronic permittivity. The principal indices are listed lowest first, and the birefringence is their spread.", "Tensors have x along a and y in the plane of a and b, and a Born tensor is that of the atom at its site's listed position, with a row for each direction of the field.", "The listed frequencies are harmonic, at Γ and transverse, with each degenerate set given once. Stability away from Γ wasn't calculated.", "The values leave out spin–orbit coupling.", "The remaining notes are on the crystal's structure and ground state.", "Without spin–orbit coupling, a narrow gap in r²SCAN+rVV10 of a compound of Sb, Te, Hg or Tl can be too wide as well as too narrow.", "With spin–orbit coupling a gap in r²SCAN+rVV10 is usually too narrow, so it needn't be nearer the real one than the gap without."], "caution": "The crystal's structure or ground state is in some doubt; see the notes after the results.", "values": {"static_permittivity": 14.3, "electronic_permittivity": 8.78, "ionic_permittivity": 5.5, "refractive_index": 2.96, "principal_refractive_indices": [2.956, 2.956, 2.976], "birefringence": 0.02, "reflectance_below_the_gap": 0.245, "electronic_polarisability_Å3_per_formula_unit": 27.7, "static_permittivity_tensor": [[13.7, 0, 0], [0, 13.7, 0], [0, 0, 15.5]], "electronic_permittivity_tensor": [[8.74, 0, 0], [0, 8.74, 0], [0, 0, 8.86]], "born_charges_e": [{"site": "Ba", "mean": 2.64, "tensor": [[2.35, 0, 0], [0, 2.35, 0], [0, 0, 3.22]]}, {"site": "Mg", "mean": 1.74, "tensor": [[1.81, 0, 0], [0, 1.81, 0], [0, 0, 1.6]]}, {"site": "Sb", "mean": -3.06, "tensor": [[-2.98, 0, 0], [0, -2.98, 0], [0, 0, -3.21]]}], "infrared_active_frequencies_cm-1": [86, 108, 212, 246], "permittivity_that_each_adds": [1.48, 1.77, 1.82, 0.42], "other_optical_frequencies_cm-1": [73, 123, 219, 228], "highest_polar_longitudinal_frequency_cm-1": 265}, "structure": {"cell": {"a": 4.773, "c": 8.144}, "sites": [["Ba", "1a", 0, 0, 0], ["Mg", "2d", "1/3", "2/3", 0.3764], ["Sb", "2d", "1/3", "2/3", 0.7315]], "relaxed_in": "r²SCAN+rVV10", "starting_structure": "a measured one from the Crystallography Open Database"}, "ground_state": {"method": "r²SCAN+rVV10", "program": "dft", "energy_above_hull_meV_per_atom": 0, "magnetic_order": "none"}, "notes_on_the_results": {"notes": ["Of the 5.50 that the ions add to the mean permittivity, 1.82 comes from the vibration at 212 cm⁻¹ (kinetic energy 83% Mg and 17% Sb), 1.77 from that at 108 cm⁻¹ (65% Ba and 35% Sb) and 1.48 from that at 86 cm⁻¹ (68% Ba and 26% Sb). The polar vibrations' mean frequency, weighted by what each adds and taken over inverse squares, is 117 cm⁻¹.", "The lowest optical vibration's kinetic energy is 89% Sb and 11% Mg, and the highest one's 89% Mg.", "The structure's symmetry forbids piezoelectricity.", "The remaining notes are on the crystal's structure and ground state.", "Learned potentials relaxed some other structures of this formula and put them higher, and DFT didn't calculate them, so one may still be lower."]}, "run_times": {"this_property": ["r²SCAN+rVV10 finite-difference Γ-point phonons with their ground state (5 atoms, 144 k-points): 44 s on 16 vCPUs (Intel Xeon).", "r²SCAN DFPT permittivity and Born charges with their ground state (5 atoms, 144 k-points, 600-point k-mesh for the field's response in a reduced basis): 2.7 min on 4 vCPUs (AMD EPYC).", "Together these used 22 vCPU-minutes."]}}